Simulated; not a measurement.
{"formula": "K2Sn2S3", "space_group": "I2_13", "property": "relaxed structure and formation energy", "method": {"name": "r²SCAN+rVV10", "program": "dft", "known_error": "On compounds with a large volume per atom in our tests, it missed measured formation enthalpies by 0.06 eV per atom and volumes by 1.7% on average. Its competing phases and elements may have used any of our builds. Put on one zero, their energies agreed within 0.13 meV per atom in nine of ten, but about one magnetic run in fifty ended in another state."}, "notes": ["A learned potential took the relaxation's first steps, and DFT finished it. No distortion of lower symmetry was looked for, except any that an order of spins or orbitals brings, so the crystal may be unstable against one.", "The values with spin–orbit coupling rest on a further run, with no atom moved. All the others leave it out.", "The hull is built from a list of measured and predicted phases of these elements, in the same method. Most of those were relaxed by a learned potential and then loosely by DFT, which in a few left the potential's cell as it was.", "The formation energy is relative to bcc K, grey Sn and orthorhombic S₈.", "Our list of phases has no other structure of this formula, so none was compared.", "The gap in r²SCAN+rVV10 is typically 20 to 30% too narrow, by our tests.", "With spin–orbit coupling a gap in r²SCAN+rVV10 is usually too narrow, so it needn't be nearer the real one than the gap without."], "values": {"formation_energy_eV_per_atom": -0.914, "energy_above_hull_meV_per_atom": 46, "cohesive_energy_eV_per_atom": 3.49, "band_gap_eV": 1.21, "gap_is_direct": false, "least_direct_gap_eV": 1.27, "density_g_per_cm3": 3.13, "volume_Å3_per_atom": 31.25, "magnetic_order": "none", "formation_energy_with_spin_orbit_eV_per_atom": -0.91, "band_gap_with_spin_orbit_eV": 1.05, "least_direct_gap_with_spin_orbit_eV": 1.05, "dimensions_of_bonding": 3, "is_polar": false, "nearest_neighbours_Å": {"Sn–S": 2.56, "K–S": 3.11}, "neighbours": {"K": "6 S (3 at 3.11 and 3 at 3.37 Å)", "Sn": "3 S at 2.56 Å [SnS₃ trigonal pyramid]", "S": "2 Sn at 2.56 Å (158° apart) and 4 K (2 at 3.11 and 2 at 3.37 Å)"}, "shortest_distances_of_other_pairs_Å": {"K–Sn": 3.75}, "lowest_mixture_of_other_formulas": [{"formula": "K3SnS3", "space_group": "P2_1/c", "share_of_atoms": 0.667, "formation_energy_eV_per_atom": -1.217, "structure_is_by_analogy": true}, {"formula": "SnS", "space_group": "Pnma", "share_of_atoms": 0.286, "formation_energy_eV_per_atom": -0.522, "structure_is_from": "the Materials Project"}, {"formula": "Sn", "share_of_atoms": 0.048}], "energy_above_that_mixture_meV_per_atom": 46}, "structure": {"cell": {"a": 9.565}, "sites": [["K", "8a", 0.0366, 0.0366, 0.0366], ["Sn", "8a", 0.2628, 0.2628, 0.2628], ["S", "12b", 0.3142, 0, 0.25]], "relaxed_in": "r²SCAN+rVV10", "before_relaxation": {"source": "a calculated one, made by putting other elements into a structure from the Materials Project or the Crystallography Open Database and relaxing it with the learned potential PET-OMat", "space_group": "I2_13", "cell": {"a": 9.872}, "sites": [["K", "8a", 0.0335, 0.0335, 0.0335], ["Sn", "8a", 0.2565, 0.2565, 0.2565], ["S", "12b", 0.3109, 0, 0.25]]}}, "notes_on_the_results": {"notes": ["Through its 3 S, Sn shares corners with 3 Sn (Sn–S–Sn 158°). That count leaves out K.", "The relaxed crystal is itself among the listed phases, one from OQMD.", "No moments survive from a start with parallel spins.", "The band gap is indirect, from H to a point near k = (0.6, 0, 0). At their nearest, the two edges' k-points lie 0.26 Å⁻¹ apart. The least direct gap lies at a point near k = (0.96, 0, 0). Here k is in the reciprocal axes of the conventional cell."]}, "run_times": {"relaxation_and_ground_state": ["The learned potential PET-MAD, first guess at the structure, which DFT may not use (14 atoms): 17 s on 4 vCPUs (AMD EPYC).", "r²SCAN+rVV10 single point, 3 runs (14 atoms): from 10 s (5×5×5 k-mesh) to 22 s (3×3×3 k-mesh) on 4 vCPUs, summing to 48 s.", "r²SCAN+rVV10 relaxation (14 atoms, 3×3×3 k-mesh, 5 steps): 11 s on 4 vCPUs (AMD EPYC 9R45).", "r²SCAN+rVV10 single point with band energies, 4 runs (14 atoms, 3×3×3 k-mesh): from 15 s (bands at 22 k-points) to 63 s (bands at 19 k-points) on 4 vCPUs, summing to 2.1 min.", "r²SCAN+rVV10+SOC single point with band energies (14 atoms, 3×3×3 k-mesh, bands at 10 k-points): 29 s on 4 vCPUs (Intel Xeon 6975P-C).", "r²SCAN+rVV10+SOC single point with band energies (14 atoms, 3×3×3 k-mesh, with a search for the band edges over many further k-points): 3 s on one H100 GPU.", "Together these used 15 vCPU-minutes and 3 s of an H100."]}}